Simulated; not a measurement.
{"formula": "Ba2Cu2Cm2Ti2O11", "space_group": "P4/mmm", "property": "effective masses", "method": {"name": "r²SCAN without spin–orbit coupling or phonons, as the bare bands' conductivity masses, averaged over each edge's carriers at 300 K", "program": "The DFT code and BoltzTraP2 26.3.1"}, "notes": ["A carrier's mass is the harmonic mean over directions.", "The distance to the next band is the least at one k-point, among the states within 0.1 eV of the edge.", "The moments are held in their order, which a real crystal may have lost at 300 K. Another order, even of nearly the same energy, can halve or double a heavy mass.", "Values are capped at 50 mₑ. A heavier mass is only rough, and the interpolation's noise can make it far too light.", "In reality an actinide's 5f bands are much changed by spin–orbit coupling and by correlation, which are left out, so the figures for any edge that is made of them are only a rough guide.", "The remaining notes are on the crystal's structure and ground state.", "Nearly all the compounds of Cm from which the hull is built are copies of like elements' compounds, so a missing competing phase is likelier than usual.", "r²SCAN binds monovalent Cu in oxides too weakly against divalent Cu and the metal, by about 0.1 eV for each Cu atom in our test against measurement. So it makes Cu₂O unstable against CuO and Cu, though the real one is stable.", "The ground state's band edges weren't searched for again with spin–orbit coupling, so its gap with that may be too wide. The ground state's two gaps alone don't show whether spin–orbit coupling has inverted the bands.", "With spin–orbit coupling a gap in r²SCAN is usually too narrow, unless the bands are inverted, so it needn't be nearer the real one than the gap without.", "r²SCAN can choose the wrong magnetic order, or give one to a crystal that really has none."], "caution": "Some of these results are doubtful; see the notes after them.", "values": {"electron_mass_mₑ": 1.1, "electron_masses_by_direction_mₑ": {"in the ab plane": 0.72, "along c": "over 50"}, "electron_density_of_states_mass_mₑ": 2.2, "effective_density_of_conduction_states_at_300_K_per_cm3": 8.3e+19, "distance_to_the_next_conduction_band_of_its_spin_eV": 0.0, "hole_mass_mₑ": 3.1, "hole_masses_by_direction_mₑ": {"in the ab plane": 2.0, "along c": "over 50"}, "hole_density_of_states_mass_mₑ": 4.2, "effective_density_of_valence_states_at_300_K_per_cm3": 2.2e+20, "distance_to_the_next_valence_band_of_its_spin_eV": 0.1}, "structure": {"cell": {"a": 3.9, "c": 15.814}, "sites": [["Ba", "2g", 0, 0, 0.2667], ["Cu", "2h", 0.5, 0.5, 0.3945], ["Cm", "1a", 0, 0, 0], ["Cm", "1b", 0, 0, 0.5], ["Ti", "2h", 0.5, 0.5, 0.1262], ["O", "1c", 0.5, 0.5, 0], ["O", "2h", 0.5, 0.5, 0.2429], ["O", "4i", 0, 0.5, 0.1131], ["O", "4i", 0, 0.5, 0.4044]], "relaxed_in": "r²SCAN", "starting_structure": "a guess, made by putting other elements into another crystal's structure, with its cell estimated from like compounds, by learned potentials and a fit to DFT's volumes"}, "ground_state": {"method": "r²SCAN", "program": "dft", "energy_above_hull_meV_per_atom": 13, "magnetic_order": "antiferromagnetic"}, "notes_on_the_results": {"notes": ["Spin–orbit coupling, which is left out, takes much of r²SCAN's gap, so the real masses may be far from these, and even several times lighter.", "Electrons: 0.72 mₑ in the ab plane and 69 along c, with a harmonic mean of 1.07. Their density-of-states mass, with all bands and valleys, is 2.21 mₑ. Two bands of one spin meet at the edge, to within 5 meV.", "Holes: 2.05 mₑ in the ab plane and 21000 along c, with a harmonic mean of 3.07. Their density-of-states mass, with all bands and valleys, is 4.23 mₑ. At the edge's own wavevector, the next band of its spin lies 0.70 eV lower. Among the states within 0.1 eV of the edge, that vertical distance falls to about 0.10 eV.", "The gap of these bands, 0.34 eV, is well under HSE06's, 2.43, so their edges may be other states than the real ones, or have other shapes.", "The magnetic cell is twice as large as the crystal's primitive cell. That folds the bands, so the next band can be the same one, brought from another wavevector.", "The remaining notes are on the crystal's structure and ground state.", "Without a U, the gap in r²SCAN of a compound with moments on an open d shell can be several times too narrow."], "on_the_method": {"known_error": "We have no test on magnets or on bands as narrow as its holes', whose masses depend strongly on the functional, and whose real carriers often hop as small polarons."}}, "run_times": {"this_property": ["r²SCAN single point with band energies, 7 runs (38 atoms, 196 k-points, spin-polarised): from 9.5 min (bands at 24 k-points) to 19 min (bands at 160 k-points) on 16 vCPUs (Intel Xeon), summing to 98 min.", "BoltzTraP2, band interpolation and Boltzmann transport (38 atoms, 10 bands, 256 irreducible k-points): 3 s on 4 vCPUs (AMD EPYC).", "Together these used 26 vCPU-hours."]}}